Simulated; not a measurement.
{"material": "amorphous Si₀.₈Al₀.₂O₀.₄₂N₀.₉₉ on GaN", "family": "amorphous insulators on GaN and silicon carbide", "design": {"channel": "GaN", "host": "Si", "guest": "Al", "share": 0.2, "nitrogen": 0.7}, "what": "one cell of amorphous Si₀.₈Al₀.₂O₀.₄₂N₀.₉₉", "formula": "Al11N53O23Si43", "method": "Quenched from the melt with the learned potential PET-MAD, which also gave the vibrations, and relaxed with its cell in r²SCAN (our DFT code). The gap with vibrations is from one snapshot, so its difference from the gap at rest is noisy. A gap is at Γ. It passes over one filled level for every 20 anions, and up to as many empty ones that are spread over fewer than ten atoms. The optical permittivity is from r²SCAN in VASP.", "check_against_measurements": {"summary": "Barriers for holes were compared with 18 photoemission values from three groups, mostly of simple oxides on GaN. A change of insulator within one group's values was 0.63 eV off, against 1.03 eV for predicting no change, but among the metal oxides alone it was hardly better than predicting no change. Barriers for electrons failed the same check (1.6 eV off, no better than no change), and oxynitrides, the interface's own dipole and the other properties are unchecked.", "properties": {"barrier for holes": {"bar": "missed, with an error in a change of 0.63 eV, where 0.5 was allowed and predicting no change gives 1.03", "least_change_taken_as_resolved": "0.65 eV"}}, "failed": {"barrier for electrons": "an error in a change of 1.63 eV, against a bar of 0.50 and 1.60 for predicting no change"}}, "known_limit": "Against 12 measured cases on GaN and SiC, ten of this method's conduction edges were within about 0.8 eV, as often high as low. MgO's was about 3 eV too low, and that of an oxide of Al and Ti 1.5 eV too high. So a change in the barrier for electrons between insulators was no better than predicting none.", "caveats": ["By our own rule, a cell is partly crystallised if its cations' strongest Bragg peak is over half a perfect crystal's. Glassy ones have 0.15 to 0.4 of it, and some lie between.", "The hybrid's gaps of these glasses can miss those of real films by about 2 eV either way. Silica's is 9.9 eV against a measured 8.9 (Afanas'ev and Stesmans, 2000), and MgO's barriers on GaN are 2.3 eV for holes and 0.1 for electrons, against a measured 1.2 and 2.8 (Supardan and colleagues, 2019)."], "quench_ps": 13.8, "partly_crystallised": false, "density_g_cm3": 2.697, "optical_permittivity_zz": 3.323, "gap_ev": {"r2scan": 3.667, "hse06": 4.581, "dielectric_dependent_pbe0": 5.78, "dielectric_dependent_pbe0_with_vibrations": 5.66}, "cations": {"Al": {"anions_around": 4.091, "median_bond_angstrom": 1.87}, "Si": {"anions_around": 3.953, "median_bond_angstrom": 1.723}}, "largest_force_left_ev_angstrom": 0.042, "structure_from_learned_potential": {"lattice_angstrom": [[11.731, 0.0, 0.0], [0.0, 11.731, 0.0], [0.0, 0.0, 11.731]], "sites_fractional": [["Si", 0.466, 0.9767, 0.2632], ["Si", 0.0236, 0.3526, 0.2017], ["Si", 0.3614, 0.9801, 0.6363], ["N", 0.0052, 0.6602, 0.4161], ["N", 0.9078, 0.3228, 0.5884], ["Al", 0.0948, 0.0108, 0.6773], ["Si", 0.8724, 0.4669, 0.5913], ["Al", 0.334, 0.8812, 0.0555], ["N", 0.0052, 0.1512, 0.4197], ["N", 0.0429, 0.1576, 0.6973], ["O", 0.9735, 0.7765, 0.9385], ["Al", 0.2623, 0.6422, 0.6989], ["O", 0.5877, 0.5854, 0.7537], ["N", 0.6552, 0.5894, 0.3156], ["O", 0.6557, 0.1834, 0.2238], ["N", 0.4204, 0.6645, 0.4404], ["N", 0.5771, 0.9636, 0.1671], ["Si", 0.0755, 0.774, 0.3303], ["Si", 0.4479, 0.3018, 0.91], ["N", 0.8234, 0.503, 0.4599], ["Al", 0.181, 0.5257, 0.9396], ["N", 0.5134, 0.5385, 0.9639], ["N", 0.8868, 0.5618, 0.2371], ["N", 0.0107, 0.9679, 0.0067], ["N", 0.4126, 0.4065, 0.8048], ["Si", 0.6786, 0.25, 0.3397], ["O", 0.4818, 0.4935, 0.1826], ["N", 0.9477, 0.4041, 0.082], ["O", 0.1201, 0.9867, 0.1703], ["Si", 0.6779, 0.4941, 0.4222], ["N", 0.3047, 0.5794, 0.0286], ["O", 0.8584, 0.6282, 0.0423], ["O", 0.7629, 0.4976, 0.6638], ["Si", 0.9692, 0.9058, 0.8852], ["O", 0.2015, 0.8186, 0.0369], ["N", 0.701, 0.4707, 0.1047], ["Si", 0.6904, 0.316, 0.8142], ["N", 0.2472, 0.0653, 0.6668], ["O", 0.6259, 0.3089, 0.6958], ["Al", 0.0494, 0.1064, 0.0719], ["Si", 0.9416, 0.2581, 0.7212], ["N", 0.1943, 0.5126, 0.7727], ["Si", 0.5794, 0.8388, 0.0911], ["Si", 0.0471, 0.4995, 0.765], ["N", 0.1998, 0.0911, 0.3417], ["N", 0.0032, 0.2024, 0.2031], ["N", 0.7374, 0.4536, 0.8717], ["Si", 0.4564, 0.021, 0.8593], ["Si", 0.8652, 0.9174, 0.3281], ["Si", 0.1888, 0.1833, 0.7277], ["N", 0.3471, 0.988, 0.9506], ["Al", 0.1299, 0.228, 0.3205], ["Si", 0.1908, 0.8293, 0.5286], ["Si", 0.9359, 0.5319, 0.3671], ["N", 0.3271, 0.8681, 0.5475], ["Si", 0.3663, 0.7919, 0.4214], ["N", 0.9912, 0.3692, 0.8054], ["O", 0.4593, 0.8647, 0.3485], ["Si", 0.2391, 0.0511, 0.2062], ["N", 0.0272, 0.5704, 0.891], ["N", 0.8373, 0.0274, 0.2419], ["N", 0.8313, 0.9154, 0.8313], ["N", 0.6904, 0.8507, 0.6534], ["Si", 0.8055, 0.8043, 0.7336], ["N", 0.6036, 0.0101, 0.8383], ["Si", 0.9034, 0.1446, 0.2922], ["N", 0.2252, 0.156, 0.0835], ["Si", 0.8449, 0.4996, 0.1147], ["Al", 0.5738, 0.9472, 0.6936], ["N", 0.1397, 0.7267, 0.6172], ["Si", 0.7154, 0.964, 0.9143], ["Si", 0.291, 0.1172, 0.9486], ["N", 0.996, 0.3871, 0.3547], ["N", 0.3497, 0.5263, 0.6212], ["N", 0.8056, 0.6762, 0.8144], ["Si", 0.0042, 0.6802, 0.571], ["N", 0.9731, 0.2025, 0.97], ["N", 0.8198, 0.235, 0.3667], ["N", 0.1519, 0.3754, 0.9835], ["N", 0.3747, 0.3441, 0.0397], ["Si", 0.4696, 0.5436, 0.8139], ["O", 0.1073, 0.9517, 0.5358], ["N", 0.6482, 0.3876, 0.3236], ["O", 0.6179, 0.2177, 0.4636], ["N", 0.3777, 0.6585, 0.8192], ["O", 0.4241, 0.2629, 0.5416], ["Si", 0.4012, 0.6719, 0.9631], ["Si", 0.6801, 0.7267, 0.3072], ["N", 0.5691, 0.4794, 0.5197], ["N", 0.4553, 0.7833, 0.0341], ["Si", 0.8443, 0.1632, 0.9315], ["Si", 0.4085, 0.484, 0.065], ["Si", 0.9159, 0.6559, 0.9128], ["O", 0.0511, 0.9142, 0.776], ["N", 0.5939, 0.3144, 0.9316], ["O", 0.4878, 0.0316, 0.5761], ["Si", 0.2995, 0.4221, 0.7127], ["Si", 0.764, 0.8267, 0.5312], ["O", 0.4633, 0.0902, 0.3392], ["O", 0.8131, 0.7917, 0.27], ["N", 0.173, 0.3443, 0.2142], ["O", 0.6214, 0.7463, 0.1853], ["N", 0.9873, 0.5463, 0.6368], ["O", 0.6812, 0.7599, 0.441], ["N", 0.8102, 0.2246, 0.8049], ["Si", 0.9289, 0.2809, 0.4495], ["Si", 0.0139, 0.343, 0.9533], ["Al", 0.554, 0.3273, 0.5681], ["Si", 0.6371, 0.449, 0.9767], ["O", 0.6824, 0.8552, 0.9982], ["N", 0.0401, 0.7678, 0.1864], ["Si", 0.7228, 0.5613, 0.777], ["N", 0.3446, 0.9629, 0.1878], ["N", 0.2094, 0.7947, 0.3861], ["Si", 0.4478, 0.5581, 0.5209], ["N", 0.7614, 0.0744, 0.0033], ["Si", 0.0846, 0.0238, 0.4111], ["Al", 0.7015, 0.0611, 0.155], ["Si", 0.2343, 0.309, 0.0842], ["Al", 0.4807, 0.1442, 0.4738], ["N", 0.0072, 0.9081, 0.3579], ["N", 0.8834, 0.7685, 0.6045], ["O", 0.8009, 0.9336, 0.4503], ["N", 0.4119, 0.1685, 0.8773], ["O", 0.2333, 0.3055, 0.6839], ["Al", 0.9042, 0.7024, 0.176], ["N", 0.4287, 0.929, 0.7496], ["Si", 0.0874, 0.8709, 0.0901], ["O", 0.1885, 0.1634, 0.8667], ["Si", 0.6144, 0.4848, 0.223]]}, "structure_after_r2scan": {"lattice_angstrom": [[11.583, 0.086, 0.007], [0.086, 11.809, 0.082], [0.007, 0.082, 11.771]], "sites_fractional": [["Si", 0.4677, 0.9738, 0.264], ["Si", 0.0226, 0.3516, 0.2026], ["Si", 0.3618, 0.9804, 0.6353], ["N", 0.007, 0.6584, 0.4165], ["N", 0.9065, 0.3238, 0.588], ["Al", 0.0949, 0.0134, 0.6758], ["Si", 0.8719, 0.4676, 0.59], ["Al", 0.3364, 0.8817, 0.0557], ["N", 0.0056, 0.1492, 0.4204], ["N", 0.0425, 0.1589, 0.6967], ["O", 0.9774, 0.7759, 0.9357], ["Al", 0.2609, 0.6401, 0.7009], ["O", 0.5858, 0.5881, 0.7536], ["N", 0.6511, 0.5902, 0.3159], ["O", 0.655, 0.185, 0.2214], ["N", 0.4219, 0.6652, 0.4455], ["N", 0.5786, 0.9613, 0.1662], ["Si", 0.0768, 0.7735, 0.332], ["Si", 0.4491, 0.3028, 0.913], ["N", 0.8226, 0.504, 0.4585], ["Al", 0.1788, 0.5228, 0.9401], ["N", 0.5109, 0.5371, 0.9636], ["N", 0.8881, 0.5651, 0.2369], ["N", 0.0104, 0.9675, 0.0051], ["N", 0.4132, 0.4069, 0.8071], ["Si", 0.677, 0.2512, 0.3366], ["O", 0.4784, 0.4954, 0.1827], ["N", 0.9473, 0.4053, 0.0833], ["O", 0.119, 0.9866, 0.1694], ["Si", 0.6762, 0.493, 0.4207], ["N", 0.3005, 0.5791, 0.0283], ["O", 0.8591, 0.6322, 0.043], ["O", 0.7625, 0.5011, 0.6635], ["Si", 0.9719, 0.9057, 0.8834], ["O", 0.2038, 0.8199, 0.0366], ["N", 0.7005, 0.4753, 0.1043], ["Si", 0.6897, 0.3187, 0.8141], ["N", 0.2468, 0.068, 0.6619], ["O", 0.6241, 0.3101, 0.6965], ["Al", 0.0476, 0.1054, 0.0732], ["Si", 0.9403, 0.2595, 0.722], ["N", 0.1932, 0.5107, 0.7745], ["Si", 0.5809, 0.8378, 0.0892], ["Si", 0.0449, 0.4982, 0.7652], ["N", 0.201, 0.0865, 0.3404], ["N", 0.0033, 0.2021, 0.2039], ["N", 0.7375, 0.4548, 0.8704], ["Si", 0.4575, 0.0245, 0.8581], ["Si", 0.8642, 0.9183, 0.3285], ["Si", 0.1892, 0.1832, 0.7269], ["N", 0.3518, 0.9904, 0.9533], ["Al", 0.1295, 0.2234, 0.3197], ["Si", 0.1918, 0.8282, 0.5312], ["Si", 0.9371, 0.5318, 0.3666], ["N", 0.3288, 0.8687, 0.5486], ["Si", 0.369, 0.7927, 0.4243], ["N", 0.9906, 0.3683, 0.8055], ["O", 0.4647, 0.8624, 0.3507], ["Si", 0.2396, 0.0484, 0.2057], ["N", 0.0236, 0.5672, 0.891], ["N", 0.8375, 0.0291, 0.2423], ["N", 0.8327, 0.9161, 0.8289], ["N", 0.6898, 0.8521, 0.6518], ["Si", 0.8063, 0.8061, 0.7323], ["N", 0.6054, 0.0134, 0.8345], ["Si", 0.9028, 0.1446, 0.2932], ["N", 0.2255, 0.1548, 0.0838], ["Si", 0.8454, 0.5036, 0.1159], ["Al", 0.574, 0.9491, 0.6932], ["N", 0.1405, 0.7242, 0.6176], ["Si", 0.7165, 0.9654, 0.9125], ["Si", 0.2919, 0.1183, 0.95], ["N", 0.9935, 0.3863, 0.3534], ["N", 0.3485, 0.5246, 0.6229], ["N", 0.8048, 0.6783, 0.8137], ["Si", 0.0051, 0.6782, 0.5702], ["N", 0.9702, 0.2044, 0.9731], ["N", 0.8187, 0.2347, 0.3673], ["N", 0.1518, 0.3729, 0.9838], ["N", 0.3759, 0.344, 0.0421], ["Si", 0.4678, 0.5439, 0.8144], ["O", 0.1069, 0.9505, 0.537], ["N", 0.6477, 0.389, 0.3214], ["O", 0.6165, 0.2176, 0.4607], ["N", 0.3747, 0.6594, 0.8201], ["O", 0.4227, 0.2588, 0.5421], ["Si", 0.3984, 0.6719, 0.9637], ["Si", 0.6807, 0.726, 0.307], ["N", 0.5677, 0.4747, 0.5188], ["N", 0.4562, 0.7804, 0.0339], ["Si", 0.8424, 0.1639, 0.9318], ["Si", 0.4058, 0.4834, 0.0655], ["Si", 0.9155, 0.6582, 0.9124], ["O", 0.0552, 0.9155, 0.7749], ["N", 0.5962, 0.3158, 0.9336], ["O", 0.4895, 0.0297, 0.5743], ["Si", 0.2991, 0.4213, 0.715], ["Si", 0.763, 0.8258, 0.5303], ["O", 0.4639, 0.0866, 0.3391], ["O", 0.814, 0.7944, 0.2698], ["N", 0.1735, 0.3406, 0.2152], ["O", 0.6269, 0.7451, 0.1822], ["N", 0.988, 0.5446, 0.6353], ["O", 0.6842, 0.7563, 0.4408], ["N", 0.8098, 0.2261, 0.8047], ["Si", 0.9277, 0.2806, 0.4498], ["Si", 0.0121, 0.3432, 0.9537], ["Al", 0.5524, 0.3239, 0.5677], ["Si", 0.6378, 0.4497, 0.977], ["O", 0.6826, 0.8559, 0.9946], ["N", 0.0427, 0.7684, 0.1877], ["Si", 0.723, 0.5637, 0.7764], ["N", 0.3451, 0.958, 0.1895], ["N", 0.2115, 0.796, 0.3888], ["Si", 0.4477, 0.5571, 0.5236], ["N", 0.7606, 0.073, 0.0023], ["Si", 0.0856, 0.0209, 0.4109], ["Al", 0.7008, 0.0619, 0.1542], ["Si", 0.2345, 0.3075, 0.0857], ["Al", 0.4809, 0.1424, 0.4723], ["N", 0.0075, 0.9068, 0.3596], ["N", 0.8847, 0.7687, 0.6038], ["O", 0.7962, 0.9335, 0.4487], ["N", 0.4129, 0.1713, 0.88], ["O", 0.233, 0.3063, 0.6859], ["Al", 0.9053, 0.7049, 0.1755], ["N", 0.4278, 0.9327, 0.7511], ["Si", 0.0882, 0.8714, 0.0904], ["O", 0.1888, 0.1618, 0.8655], ["Si", 0.6126, 0.4883, 0.2224]]}, "run_times": ["r²SCAN and HSE06 on the channel's crystal in our DFT code (4 atoms): 11 s on 16 vCPUs (Intel Xeon).", "melt, quench and vibrations of the glass with PET-MAD, 6 runs (130 atoms): 995 to 1,104 s each on 4 vCPUs (Intel Xeon).", "r²SCAN relaxation of the glass in our DFT code, 6 runs (130 atoms): 115 to 200 s each on 16 vCPUs (Intel Xeon).", "levels of the glass in our DFT code, once with HSE06 and twice with dielectric-dependent PBE0, 6 runs (130 atoms): 174 to 273 s each on 16 vCPUs (AMD EPYC, Intel Xeon).", "melt and quench of the insulator on the channel with PET-MAD, 10 runs (307 atoms): 1,317 to 4,318 s each on 16 vCPUs (AMD EPYC).", "r²SCAN relaxation of the stack in our DFT code, 10 runs (397 atoms): 263 to 667 s each on 16 vCPUs (AMD EPYC, Intel Xeon)."]}